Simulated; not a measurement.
{"step": "SiH3Cl* → SiH2Cl* + H*", "covered_by": "CO*, 4 in the cell, or 3.0 a nm²", "face": "Mo₃Si(110)", "about": "Part of a network of reactions for the thermal atomic layer deposition of Mo3Si on itself. The slab was cut from the crystal at rev-vdW-DF2's lattice (a = 4.891 Å), and is 6.7 Å thick, with its lowest 44% of atoms held and Si outermost. In rev-vdW-DF2 it had the lowest surface energy of 15 endings of 5 low-index faces that aren't polar, each in its smallest cell, at chemical potentials midway between those of the film's equilibria with its two neighbouring solids. In rev-vdW-DF2's tests of this slab with Cl, CO and an adatom, a finer k-mesh than the energies' moved an energy of adsorption by up to 0.008 eV (0.5%), a wider cell (where the site was the same) by 0.005 eV (0.3%), and more held layers by 0.05 eV (3.1%), where the percentages are of those energies' mean size.", "method": "Plane-wave PAW DFT in our DFT code. rev-vdW-DF2 made the structures and vibrations, from starts that learned potentials proposed, and r²SCAN+rVV10, optB88-vdW and RPBE are single points on those structures. optB88-vdW is close kin to rev-vdW-DF2, so their agreement shows little. RPBE has no dispersion, so it binds large fragments too weakly, to the slab and to each other. A star marks what is adsorbed. Energies are electronic, with no zero-point energy unless they say so. PET-MAD ran with D3 dispersion. The slab is Mo48Si24, with its lowest 32 atoms held, in a cell of 1.35 nm² by 22.5 Å, with a dipole correction. Its k-mesh is 2×2 shifted for structures and 3×3 shifted for energies, which are extrapolated from a Gaussian smearing of 0.2 eV. Each energy had a search for lower electronic states. rev-vdW-DF2's also tested for a magnet, and the other methods have spin only where it found one. In a bond or a structure the slab's atoms are marked (s) and the layer's (l), and z is from the slab's highest atom under the layer alone. Atoms count as bonded within 1.22 times the sum of their covalent radii plus 0.1 Å, and hollows of different stacking aren't told apart. Wavenumbers are with the slab held still, so by the reduced mass the stretch of a bond to one of its atoms is too low, by up to about half where that atom is much the lighter. The layer is held still too, so the stretch of a heavy atom's bond to one of its light atoms can be several times too low. The layer's copies are spectators, and whatever the equation names is added to them. Every structure has that same count, which stay whole on the slab but are arranged anew, and its energy is taken against the layer alone, as its own search arranged it, which needn't be the lowest way. What is added can squeeze the spectators into the rest of a small cell, which can cost more than on a wide face at this coverage. Only a metal atom that is added, bare or in a complex, may bond to spectators, and not if one of its ligands is their like. Any other bond to one counts as another species, and so as another step. Whether such a layer would form, or last at a process's temperature, isn't tested here. Each reactant and product is at its lowest found, in a cell of its own with the whole layer. But SiH3Cl* was sought by landing the free molecule, so a lower form may lie behind a barrier. A path may pass through such a form, and the values still count from the given one.", "the_layer_alone_in_rev-vdW-DF2": {"copies_by_their_bonds": {"C to 1 Mo": 4}}, "search": "The learned potential PET-MAD began 18 scans and 40 guesses with the bonds half made, tried tops in 64 further arrangements of the spectators, and refined the lowest. DFT tried 3 of its lowest paths, and a lower one may exist. Moves between sites, of the spectators too, are taken to be faster than the step.", "known_errors": ["Against 15 barriers of small molecules on Ru, Rh, Ir and NiAl, derived from measurements (three are those of functionals that match molecular beams, one of them RPBE), the mean absolute error was 0.41 eV (46% of the mean size) in rev-vdW-DF2, 0.50 (55%) in r²SCAN+rVV10, 0.35 (39%) in optB88-vdW and 0.16 (18%) in RPBE. On average rev-vdW-DF2 put the 7 from the gas 0.56 eV (77%) too low, the 5 splittings on the surface 0.29 eV (31%) too low and the 3 recombinations 0.28 eV (22%) too high. In rev-vdW-DF2, 29 differences between them of over 0.2 eV (0.87 on average) were 58% off, and 86% had the right sign. So rev-vdW-DF2 missed our pass mark (0.2 eV and 25%, with differences under 50% off and 85% right in sign). RPBE met it. Trends between faces are barely tested. No measured case had a halogen, a precursor or a large ligand, or was on Mo or a silicide.", "That check is of clean faces. Among spectators only two values were checked, water's binding among O on Ru and CO's barrier to burning among O on Rh (with 0.44 of a layer, against the measured 0.5), and the mean absolute error was 0.18 eV (20% of the mean size) in rev-vdW-DF2, 0.33 (37%) in r²SCAN+rVV10, 0.18 (21%) in optB88-vdW and 0.27 (30%) in RPBE. These are too few for a pass.", "A lower arrangement may exist. A fragment that is no step's reactant has seldom had such a start.", "Of 161 random states and tops on covered faces, a search twice as long from another seed found one lower by over 0.1 eV for 29 (18%), by 1.12 eV at most, and only a higher one for 25. It found one for 1 of the 2 that had none.", "In 14 random cases with no spin in the narrower cells, VASP's r²SCAN+rVV10 gave the saddles' heights over their two ends within 0.008 eV of this program's on average (1.0% of their mean size), and 0.04 eV at worst."], "outcome": "The top is a saddle that was converged on DFT's forces, with a negative curvature along its mode. DFT relaxations from its two sides gave the structures before and after it. Those could stop at 0.05 eV/Å, so either may be a shelf and no true minimum.", "top_above_the_reactants_eV": {"covered": {"rev-vdW-DF2": 0.18, "r²SCAN+rVV10": 0.22, "optB88-vdW": 0.19, "RPBE": 0.17, "range": "0.05 eV, 26% of their mean size (0.04 eV without RPBE)"}, "clean": {"rev-vdW-DF2": 0.17, "r²SCAN+rVV10": 0.21, "optB88-vdW": 0.17, "RPBE": 0.16}}, "top_above_the_free_molecule_eV": {"covered": {"rev-vdW-DF2": -1.34, "r²SCAN+rVV10": -1.42, "optB88-vdW": -1.21, "RPBE": -0.61, "range": "0.81 eV, 71% of their mean size (0.21 eV without RPBE)", "signs": "agree"}, "clean": {"rev-vdW-DF2": -1.4, "r²SCAN+rVV10": -1.48, "optB88-vdW": -1.26, "RPBE": -0.73}}, "top_above_the_products_eV": {"covered": {"rev-vdW-DF2": 0.01, "r²SCAN+rVV10": 0.0, "optB88-vdW": 0.0, "RPBE": -0.08, "range": "0.09 eV, of values near zero (0.01 eV without RPBE)"}, "clean": {"rev-vdW-DF2": -0.09, "r²SCAN+rVV10": -0.11, "optB88-vdW": -0.1, "RPBE": -0.13}}, "reaction_energy_eV": {"covered": {"rev-vdW-DF2": 0.17, "r²SCAN+rVV10": 0.22, "optB88-vdW": 0.19, "RPBE": 0.25, "range": "0.08 eV, 39% of their mean size (0.05 eV without RPBE)", "signs": "agree"}, "clean": {"rev-vdW-DF2": 0.25, "r²SCAN+rVV10": 0.32, "optB88-vdW": 0.27, "RPBE": 0.29}}, "rise_of_the_top_from_the_clean_face_eV": {"rev-vdW-DF2": 0.06, "r²SCAN+rVV10": 0.06, "optB88-vdW": 0.06, "RPBE": 0.12, "range": "0.06 eV, of values near zero (0.00 eV without RPBE)", "signs": "agree"}, "entrance": "PET-MAD pressed the molecule through the layer onto the slab and lifted it off in several ways, and DFT relaxed only the highest point of the lowest one or two, with the height of its centre held and springs that keep its bonds from stretching far, which can raise it. A point whose layer then moved by over 0.8 Å is passed over, so the easiest way in may be lower. It lay 3.7 Å from the slab, and at -0.24 eV against the free molecule in rev-vdW-DF2. So no clear barrier over the gas was seen, but the potential may hide one further in.", "rates": {"about": "By transition-state theory, at kT/h over the highest in free energy of the top and the two sides, with no tunnelling, diffusion or count of equivalent paths. Where two fragments meet, a constant is per site, and is to be multiplied by both coverages. The adsorbate's atoms vibrate harmonically on a rigid slab, with imaginary modes and those under 50 cm⁻¹ raised to that, which understates the entropy of what is loosely bound. They leave out the layer's own vibrations and the entropy of its arrangements.", "°C": [200, 300, 400], "forward": {"rev-vdW-DF2_zero_point_change_to_the_top_eV": -0.07, "rev-vdW-DF2_prefactor_over_the_top_at_300_°C_per_s": "8.7e+12", "log10_rate_constant_per_s": {"rev-vdW-DF2": [11.4, 11.7, 12.0], "r²SCAN+rVV10": [10.8, 11.3, 11.6], "optB88-vdW": [11.1, 11.5, 11.8], "RPBE": [10.5, 11.0, 11.4], "range": [0.9, 0.7, 0.6], "range_without_RPBE": [0.6, 0.4, 0.4]}}, "backward": "In every method its free energy only falls, so it's at the theory's ceiling of kT/h, about 1e13 per s.", "from_the_gas": {"about": "Of an ideal gas that is trapped at every collision, and then either leaves or takes this step, on 15 sites a nm². It assumes a free way to where the path begins, which may be a ready hole in the layer, so the real chance may be orders of magnitude lower.", "collisions_per_site_and_s_at_10_Pa": [9900.0, 9000.0, 8300.0], "log10_chance_per_collision_if_the_way_in_is_free": {"rev-vdW-DF2": [0.0, 0.0, 0.0], "r²SCAN+rVV10": [0.0, 0.0, 0.0], "optB88-vdW": [0.0, 0.0, 0.0], "RPBE": [0.0, -0.1, -0.3], "range": [0.0, 0.1, 0.3], "range_without_RPBE": [0.0, 0.0, 0.0]}}}, "in_rev-vdW-DF2": {"apart": {"SiH3Cl*": "Si to 2 Mo and 2 Si; H to 1 Mo (×2)", "H*": "H to 3 Mo", "SiH2Cl*": "Si to 2 Mo and 2 Si; H to 1 Mo"}, "along_the_path": {"before": {"eV_against_the_top_on_the_structures_mesh": -0.15, "parting_Si1–H3_Å": 1.71, "bonded": "Si to 2 Mo and 2 Si; H to 1 Mo (×2)"}, "top": {"eV_against_the_top_on_the_structures_mesh": 0.0, "parting_Si1–H3_Å": 2.31, "bonded": "Si to 2 Mo and 2 Si; H to 1 Mo (×2)"}, "after": {"eV_against_the_top_on_the_structures_mesh": -0.01, "parting_Si1–H3_Å": 2.56, "bonded": "Si to 2 Mo and 2 Si; H to 1 Mo; H to 1 Mo and 1 Si"}}, "at_the_top": {"bonds_to_the_slab_Å": {"Si1–Mo(s)": [2.51, 2.74], "Si1–Si(s)": [2.72, 2.77], "H2–Mo(s)": [1.86], "H3–Mo(s)": [1.8]}, "own_bonds_Å": {"Si1–H2": 1.68, "Si1–H4": 1.49, "Si1–Cl5": 2.12}, "bader_charge_e": -0.53, "bader_charges_e": {"Si1": 1.67, "H2": -0.56, "H3": -0.31, "H4": -0.62, "Cl5": -0.72}, "work_function_eV": {"the_layer_alone": 5.27, "with_it": 5.4}, "wavenumbers_cm-1": "406i 64 87 140 213 289 460 574 593 712 781 1257 1418 1558 2124", "to_the_nearest_spectators_Å": ["Cl5–O(l) 3.29", "Si1–C(l) 3.74", "Cl5–O(l) 4.52"], "structure_Å": "Si1 0.00 0.00 1.67; H2 -0.55 1.57 1.42; H3 0.83 -2.08 1.10; H4 1.10 0.31 2.63; Cl5 -1.51 -0.62 3.03; Mo(s) 0.30 -1.32 -0.44; Mo(s) -0.49 1.68 -0.44; Si(s) -2.12 -0.49 -0.04; Si(s) 1.93 0.85 -0.05; O(l) -3.75 1.78 2.76; C(l) 3.53 -1.24 1.59; O(l) -4.61 -3.91 2.76"}}, "notes": ["Where a top lies below the reactants or the products, the barrier is only the rise to the higher of those."], "run_times": ["a search for a fragment's layers with the learned potential PET-MAD (112 atoms): 2,717 s on 16 vCPUs (AMD EPYC).", "anneals by molecular dynamics, and relaxations with a learned potential, and not DFT (80 atoms): 145 s on one shared H100.", "relaxations with a learned potential, and not DFT (80 atoms): 2 s on one shared H100.", "rev-vdW-DF2 relaxation of a slab in our DFT code, 5 runs (80 atoms): 59 to 157 s each on 16 vCPUs (AMD EPYC).", "rev-vdW-DF2 single point on a slab in our DFT code, with a search for lower electronic states, 3 runs (80 to 85 atoms): 21 to 396 s each on 16 vCPUs (AMD EPYC, Intel Xeon).", "a search for a fragment's poses with the learned potential PET-MAD (77 atoms): 253 s on 16 vCPUs (AMD EPYC).", "a search for a step's saddles with the learned potential PET-MAD, 2 runs (77 to 85 atoms): 685 to 780 s each on 16 vCPUs (AMD EPYC, Intel Xeon).", "a search for a fragment's poses among spectators with the learned potential PET-MAD (85 atoms): 493 s on 16 vCPUs (Intel Xeon).", "rev-vdW-DF2 search for a saddle and its ends in our DFT code, with the learned potential PET-MAD choosing the steps (85 atoms): 884 s on 16 vCPUs (Intel Xeon).", "r²SCAN+rVV10 single point on a slab in our DFT code, with a search for lower electronic states, 2 runs (80 to 85 atoms): 187 to 496 s each on 16 vCPUs (AMD EPYC, Intel Xeon).", "optB88-vdW single point on a slab in our DFT code, with a search for lower electronic states, 2 runs (80 to 85 atoms): 54 to 62 s each on 16 vCPUs (AMD EPYC).", "RPBE single point on a slab in our DFT code, with a search for lower electronic states, 2 runs (80 to 85 atoms): 64 to 97 s each on 16 vCPUs (AMD EPYC, Intel Xeon).", "rev-vdW-DF2 force constants of an adsorbate by finite differences in our DFT code (85 atoms): 343 s on 16 vCPUs (AMD EPYC)."]}